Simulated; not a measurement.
{"formula": "Cs3BiF8", "space_group": "P6_3mc", "property": "relaxed structure and formation energy", "method": {"name": "r²SCAN", "program": "dft", "known_error": "On oxides and halides in our tests, it missed measured formation enthalpies by 0.07 eV per atom and volumes by 1% on average. Its competing phases and elements may have used any of our builds. Put on one zero, their energies agreed within 0.13 meV per atom in nine of ten, but about one magnetic run in fifty ended in another state."}, "notes": ["A learned potential took the relaxation's first steps, and DFT finished it. No distortion of lower symmetry was looked for, except any that an order of spins or orbitals brings, so the crystal may be unstable against one.", "The values with spin–orbit coupling rest on a further run, with no atom moved. All the others leave it out. In our tests on four compounds of Pb, formation energies lay 0.12 eV per atom below measured enthalpies on average without the coupling, and 0.03 below with it.", "The hull is built from a list of measured and predicted phases of these elements, in the same method. Most of those were relaxed by a learned potential and then loosely by DFT, which in a few left the potential's cell as it was.", "Without spin–orbit coupling, which lowers free atoms of Tl, Pb, Bi and Po, the cohesive energy is too high.", "A label such as F1 counts that element's sites, in the structure's order.", "The formation energy is relative to bcc Cs, rhombohedral Bi and F₂ molecules.", "Our list of phases has no other structure of this formula, so none was compared.", "The gap of a halide in r²SCAN is typically 25 to 35% too narrow, by our tests."], "structure": {"cell": {"a": 9.063, "c": 7.013}, "sites": [["Cs", "6c", 0.1572, 0.8428, 0], ["Bi", "2b", "1/3", "2/3", 0.4964], ["F", "2a", 0, 0, 0.2542], ["F", "2b", "1/3", "2/3", 0.7925], ["F", "6c", 0.2069, 0.7931, 0.5754], ["F", "6c", 0.4342, 0.5658, 0.3087]], "relaxed_in": "r²SCAN", "before_relaxation": {"source": "a calculated one from the Alexandria database", "space_group": "P6_3mc", "cell": {"a": 9.229, "c": 7.147}, "sites": [["Cs", "6c", 0.1575, 0.8425, 0], ["Bi", "2b", "1/3", "2/3", 0.4974], ["F", "2a", 0, 0, 0.2577], ["F", "2b", "1/3", "2/3", 0.7947], ["F", "6c", 0.2063, 0.7937, 0.5772], ["F", "6c", 0.4346, 0.5654, 0.3094]]}}, "values": {"formation_energy_eV_per_atom": -2.629, "energy_above_hull_meV_per_atom": 0, "cohesive_energy_eV_per_atom": 3.58, "band_gap_eV": 1.44, "gap_is_direct": true, "least_direct_gap_eV": 1.44, "density_g_per_cm3": 5.06, "volume_Å3_per_atom": 20.79, "magnetic_order": "none", "formation_energy_with_spin_orbit_eV_per_atom": -2.585, "band_gap_with_spin_orbit_eV": 1.48, "least_direct_gap_with_spin_orbit_eV": 1.48, "dimensions_of_bonding": 3, "is_polar": true, "nearest_neighbours_Å": {"Bi–F": 2.06, "Cs–F": 2.98}, "neighbours": {"Cs": "10 F at 2.98 to 3.56 Å [1 more F at 4.11 Å]", "Bi": "7 F (6 at 2.06 and 1 at 2.08 Å)", "F1": "6 Cs (3 at 3.01 and 3 at 3.04 Å)", "F2": "1 Bi at 2.08 Å and 3 Cs at 3.12 Å", "F3": "1 Bi at 2.06 Å and 3 Cs (2 at 2.98 and 1 at 3.08 Å)", "F4": "1 Bi at 2.06 Å and 4 Cs (2 at 3.23 and 2 at 3.56 Å)"}, "lowest_mixture_of_other_formulas": [{"formula": "CsBiF6", "space_group": "R-3", "share_of_atoms": 0.667, "formation_energy_eV_per_atom": -2.413, "structure_is_from": "the Materials Project"}, {"formula": "CsF", "space_group": "Fm-3m", "share_of_atoms": 0.333, "formation_energy_eV_per_atom": -2.856, "structure_is_from": "the Materials Project"}], "energy_above_that_mixture_meV_per_atom": -68}, "notes_on_the_results": {"notes": ["The relaxed crystal is itself among the listed phases, one from Alexandria.", "No moments survive from a start with parallel spins.", "The band gap is direct, at Γ. The valence bands are as high at K, to within 0.01 eV."]}, "run_times": {"relaxation_and_ground_state": ["The learned potential PET-MAD, first guess at the structure, which DFT may not use (24 atoms): 10 s on 4 vCPUs (AMD EPYC).", "r²SCAN single point, 3 runs (24 atoms): from 11 s (3×3×3 k-mesh) to 40 s (36 k-points, spin-polarised) on 4 vCPUs, summing to 78 s.", "r²SCAN relaxation (24 atoms, 36 k-points, 5 steps): 7 s on 16 vCPUs (AMD EPYC).", "r²SCAN single point with band energies (24 atoms, 36 k-points, bands at 41 k-points): 20 s on 16 vCPUs (Intel Xeon).", "r²SCAN single point with band energies (24 atoms, 36 k-points, bands at 12 k-points): 44 s on 4 vCPUs (AMD EPYC).", "r²SCAN+SOC single point with band energies (24 atoms, 3×3×3 k-mesh, bands at 11 k-points): 15 s on 16 vCPUs (AMD EPYC).", "Together these used 20 vCPU-minutes."]}}